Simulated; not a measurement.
{"formula": "Ba2CuF7", "space_group": "C2/c", "property": "infrared spectrum", "method": {"name": "r²SCAN, from the harmonic vibrations at Γ and the Born charges", "program": "dft", "known_error": "In our tests of r²SCAN on 200 measured infrared and Raman lines of 41 crystals, half of the frequencies were within 1.6% and nine in ten within 7%, soft ones worst, but no intensity was compared with a measurement."}, "notes": ["By symmetry, the optical modes are 14Ag + 16Bg, seen in Raman spectra alone; and 13Au + 14Bu, seen in infrared spectra alone.", "Only a few kinds of bond are examined in naming a mode's motion, so it may also stretch others.", "The lines are at their harmonic, transverse frequencies. Stability away from Γ wasn't calculated. Intensities are areas, averaged over directions and for a mole of the formula as it's written. A relative one has the largest as 100, and is null where symmetry forbids the line. Brackets give the direction of the field that is absorbed. Only the main shares of the kinetic energy are given.", "The remaining notes are on the crystal's structure and ground state.", "In our tests on oxides and fluorides of Cu or Ag that is beyond divalent, the gap in r²SCAN was typically 45 to 65% narrower than HSE06's, which may itself be too wide."], "caution": "Some of these results are doubtful; see the notes after them.", "structure": {"cell": {"a": 12.308, "b": 8.178, "c": 8.421, "beta": 131.87}, "sites": [["Ba", "8f", 0.1698, 0.0886, 0.0845], ["Cu", "4e", 0, 0.3724, 0.25], ["F", "4e", 0, 0.1081, 0.25], ["F", "8f", 0.0814, 0.3783, 0.14], ["F", "8f", 0.1308, 0.1762, 0.7474], ["F", "8f", 0.1779, 0.3977, 0.4998]], "relaxed_in": "r²SCAN", "starting_structure": "a calculated one from the Alexandria database"}, "values": {"infrared_active_lines": 27, "strongest_line_cm-1": 176, "its_intensity_km_per_mol": 328, "total_intensity_km_per_mol": 1947, "highest_polar_longitudinal_frequency_cm-1": 678, "lines": [{"frequency_cm-1": 34, "symmetry": "Bg", "relative_intensity": null, "raman_active": true, "kinetic_energy": "F 53%, Ba 43%"}, {"frequency_cm-1": 36, "symmetry": "Bu (⊥ b)", "relative_intensity": 11, "raman_active": false, "kinetic_energy": "F 74%, Ba 18%"}, {"frequency_cm-1": 52, "symmetry": "Bg", "relative_intensity": null, "raman_active": true, "kinetic_energy": "Ba 54%, F 29%, Cu 17%"}, {"frequency_cm-1": 62, "symmetry": "Ag", "relative_intensity": null, "raman_active": true, "kinetic_energy": "Ba 87%"}, {"frequency_cm-1": 63, "symmetry": "Au (∥ b)", "relative_intensity": 0, "raman_active": false, "kinetic_energy": "Ba 91%"}, {"frequency_cm-1": 82, "symmetry": "Bu (⊥ b)", "relative_intensity": 27, "raman_active": false, "kinetic_energy": "F 83%, Ba 16%"}, {"frequency_cm-1": 90, "symmetry": "Ag", "relative_intensity": null, "raman_active": true, "kinetic_energy": "Ba 69%, F 28%"}, {"frequency_cm-1": 93, "symmetry": "Bg", "relative_intensity": null, "raman_active": true, "kinetic_energy": "F 63%, Ba 34%"}, {"frequency_cm-1": 98, "symmetry": "Bu (⊥ b)", "relative_intensity": 2, "raman_active": false, "kinetic_energy": "Ba 72%, F 25%"}, {"frequency_cm-1": 103, "symmetry": "Bg", "relative_intensity": null, "raman_active": true, "kinetic_energy": "F 68%, Cu 26%"}, {"frequency_cm-1": 104, "symmetry": "Au (∥ b)", "relative_intensity": 15, "raman_active": false, "kinetic_energy": "F 56%, Ba 32%"}, {"frequency_cm-1": 112, "symmetry": "Ag", "relative_intensity": null, "raman_active": true, "kinetic_energy": "Ba 64%, Cu 20%, F 16%"}, {"frequency_cm-1": 118, "symmetry": "Au (∥ b)", "relative_intensity": 7, "raman_active": false, "kinetic_energy": "F 78%, Ba 15%"}, {"frequency_cm-1": 120, "symmetry": "Bu (⊥ b)", "relative_intensity": 30, "raman_active": false, "kinetic_energy": "F 49%, Ba 30%, Cu 21%"}, {"frequency_cm-1": 121, "symmetry": "Bg", "relative_intensity": null, "raman_active": true, "kinetic_energy": "Ba 40%, F 37%, Cu 23%"}, {"frequency_cm-1": 127, "symmetry": "Ag", "relative_intensity": null, "raman_active": true, "kinetic_energy": "F 47%, Ba 40%"}, {"frequency_cm-1": 128, "symmetry": "Au (∥ b)", "relative_intensity": 0, "raman_active": false, "kinetic_energy": "Ba 60%, F 40%"}, {"frequency_cm-1": 133, "symmetry": "Bu (⊥ b)", "relative_intensity": 0, "raman_active": false, "kinetic_energy": "F 60%, Cu 22%, Ba 18%"}, {"frequency_cm-1": 139, "symmetry": "Bg", "relative_intensity": null, "raman_active": true, "kinetic_energy": "Ba 47%, F 47%"}, {"frequency_cm-1": 147, "symmetry": "Ag", "relative_intensity": null, "raman_active": true, "kinetic_energy": "F 73%, Ba 27%"}, {"frequency_cm-1": 150, "symmetry": "Bg", "relative_intensity": null, "raman_active": true, "kinetic_energy": "Ba 65%, F 29%"}, {"frequency_cm-1": 151, "symmetry": "Bu (⊥ b)", "relative_intensity": 12, "raman_active": false, "kinetic_energy": "F 89%"}, {"frequency_cm-1": 159, "symmetry": "Bg", "relative_intensity": null, "raman_active": true, "kinetic_energy": "F 89%"}, {"frequency_cm-1": 168, "symmetry": "Ag", "relative_intensity": null, "raman_active": true, "kinetic_energy": "F 95%"}, {"frequency_cm-1": 169, "symmetry": "Au (∥ b)", "relative_intensity": 35, "raman_active": false, "kinetic_energy": "F 86%"}, {"frequency_cm-1": 176, "symmetry": "Bu (⊥ b)", "relative_intensity": 100, "raman_active": false, "kinetic_energy": "F 82%, Ba 18%"}, {"frequency_cm-1": 178, "symmetry": "Ag", "relative_intensity": null, "raman_active": true, "kinetic_energy": "F 76%, Cu 19%"}, {"frequency_cm-1": 181, "symmetry": "Au (∥ b)", "relative_intensity": 15, "raman_active": false, "kinetic_energy": "F 65%, Ba 30%"}, {"frequency_cm-1": 190, "symmetry": "Bu (⊥ b)", "relative_intensity": 27, "raman_active": false, "kinetic_energy": "F 95%"}, {"frequency_cm-1": 190, "symmetry": "Ag", "relative_intensity": null, "raman_active": true, "kinetic_energy": "F 98%"}, {"frequency_cm-1": 193, "symmetry": "Au (∥ b)", "relative_intensity": 18, "raman_active": false, "kinetic_energy": "F 93%"}, {"frequency_cm-1": 195, "symmetry": "Bg", "relative_intensity": null, "raman_active": true, "kinetic_energy": "F 93%"}, {"frequency_cm-1": 209, "symmetry": "Bg", "relative_intensity": null, "raman_active": true, "kinetic_energy": "F 97%"}, {"frequency_cm-1": 214, "symmetry": "Bu (⊥ b)", "relative_intensity": 19, "raman_active": false, "kinetic_energy": "F 97%"}, {"frequency_cm-1": 225, "symmetry": "Ag", "relative_intensity": null, "raman_active": true, "kinetic_energy": "F 99%"}, {"frequency_cm-1": 236, "symmetry": "Bg", "relative_intensity": null, "raman_active": true, "kinetic_energy": "F 98%"}, {"frequency_cm-1": 240, "symmetry": "Au (∥ b)", "relative_intensity": 45, "raman_active": false, "kinetic_energy": "F 92%"}, {"frequency_cm-1": 266, "symmetry": "Bu (⊥ b)", "relative_intensity": 27, "raman_active": false, "kinetic_energy": "F 96%"}, {"frequency_cm-1": 279, "symmetry": "Au (∥ b)", "relative_intensity": 14, "raman_active": false, "kinetic_energy": "F 60%, Cu 40%"}, {"frequency_cm-1": 281, "symmetry": "Bg", "relative_intensity": null, "raman_active": true, "kinetic_energy": "F 97%"}, {"frequency_cm-1": 289, "symmetry": "Bu (⊥ b)", "relative_intensity": 2, "raman_active": false, "kinetic_energy": "F 87%"}, {"frequency_cm-1": 290, "symmetry": "Bg", "relative_intensity": null, "raman_active": true, "kinetic_energy": "F 93%"}, {"frequency_cm-1": 293, "symmetry": "Ag", "relative_intensity": null, "raman_active": true, "kinetic_energy": "F 64%, Cu 35%"}, {"frequency_cm-1": 322, "symmetry": "Ag", "relative_intensity": null, "raman_active": true, "kinetic_energy": "F 99%"}, {"frequency_cm-1": 325, "symmetry": "Au (∥ b)", "relative_intensity": 2, "raman_active": false, "kinetic_energy": "F 100%"}, {"frequency_cm-1": 332, "symmetry": "Ag", "relative_intensity": null, "raman_active": true, "kinetic_energy": "F 99%"}, {"frequency_cm-1": 333, "symmetry": "Au (∥ b)", "relative_intensity": 6, "raman_active": false, "kinetic_energy": "F 96%"}, {"frequency_cm-1": 350, "symmetry": "Bu (⊥ b)", "relative_intensity": 4, "raman_active": false, "kinetic_energy": "F 82%, Cu 17%"}, {"frequency_cm-1": 357, "symmetry": "Bg", "relative_intensity": null, "raman_active": true, "kinetic_energy": "F 85%"}, {"frequency_cm-1": 485, "symmetry": "Ag", "relative_intensity": null, "raman_active": true, "kinetic_energy": "F 100%", "motion": "stretches Cu–F"}, {"frequency_cm-1": 495, "symmetry": "Au (∥ b)", "relative_intensity": 2, "raman_active": false, "kinetic_energy": "F 100%", "motion": "stretches Cu–F"}, {"frequency_cm-1": 570, "symmetry": "Au (∥ b)", "relative_intensity": 0, "raman_active": false, "kinetic_energy": "F 100%", "motion": "stretches Cu–F"}, {"frequency_cm-1": 571, "symmetry": "Ag", "relative_intensity": null, "raman_active": true, "kinetic_energy": "F 100%", "motion": "stretches Cu–F"}, {"frequency_cm-1": 644, "symmetry": "Bu (⊥ b)", "relative_intensity": 76, "raman_active": false, "kinetic_energy": "F 61%, Cu 39%", "motion": "stretches Cu–F"}, {"frequency_cm-1": 650, "symmetry": "Bg", "relative_intensity": null, "raman_active": true, "kinetic_energy": "F 61%, Cu 38%", "motion": "stretches Cu–F"}, {"frequency_cm-1": 651, "symmetry": "Bu (⊥ b)", "relative_intensity": 97, "raman_active": false, "kinetic_energy": "F 63%, Cu 37%", "motion": "stretches Cu–F"}, {"frequency_cm-1": 654, "symmetry": "Bg", "relative_intensity": null, "raman_active": true, "kinetic_energy": "F 61%, Cu 39%", "motion": "stretches Cu–F"}]}, "ground_state": {"method": "r²SCAN", "program": "dft", "energy_above_hull_meV_per_atom": 121, "magnetic_order": "none"}, "notes_on_the_results": {"notes": ["The second strongest line, at 651 cm⁻¹, is 97% as strong as the strongest, so a small error could make them change places.", "The Born charges, as means over directions and each element's atoms, are 2.72 for Ba, 2.02 for Cu and −1.06 for F. A line's dipole needn't follow from the mean Born charges, since their principal values run from 1.57 to 2.41 for Cu and from −1.61 to −0.37 for F."]}, "run_times": {"this_property": ["r²SCAN DFPT Γ-point phonons, permittivity and Born charges with their ground state (20 atoms, 72 k-points, further k-points of its own for the field's response): 48 s on 16 vCPUs (AMD EPYC)."]}}